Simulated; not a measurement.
{"material": "amorphous SiO₂/largely crystalline HfO₂ with an oxide layer of 75% U and 25% Al", "family": "dipole layers between amorphous silica and largely crystalline hafnia", "design": {"dopant": "U", "codopant": "Al", "share": 25}, "added_cations_1e14_per_cm2": {"Al": 1.81, "U": 5.44}, "method": "Learned potentials made this structure. NEP89 quenched the two films, and PET-MAD relaxed them, and then, with every mass set to 25 u, melted the middle of the stack at 5000 K, held it at 3200 K for 4.5 ps, cooled it to 1400 K in 9 ps and then to 100 K, and relaxed it. r²SCAN at 500 eV (PAW, Γ point, dipole correction) then relaxed it for up to 12 steps, towards 0.12 eV/Å. Atoms tagged 0 stayed where the potentials put them, and those tagged 2 moved as one body. The undoped stacks' and crystalline oxides' values were calculated beforehand in the DFT code, with the same PAW files. A threshold shift is the vacuum step of a blank, which is the same stack with a layer of HfO₂, less this stack's.", "check_against_measurements": "This method missed its check: for six elements, differences between mean shifts were 0.32 V off, where 0.25 was allowed and predicting no change gives 0.44. That supports a large change's direction, and not its size. The other quantities are unchecked. Measured with Al alone, in other stacks: +40 mV for each 10¹⁴/cm² (Suarez-Segovia et al., IEEE Electron Device Letters), and +0.12 V for 0.56 nm of its oxide (Zheng et al., IEEE Transactions on Electron Devices, 2022). No measured shift was compared for U.", "limits": "There is no silicon channel, gate metal or fixed charge, and the layer was put at the interface by hand. The potentials have no explicit long-range electrostatics. PET-MAD's energies favour large dipoles more than r²SCAN's do, so it probably exaggerates differences between layers. The slab's free faces can set its gap. The melt's height is fixed by an assumed volume for each oxide, which the added thickness mostly repeats.", "note": "This is one small glass. Its step scatters from glass to glass by 0.6 to 1.2 V, depending on the layer, so only the mean of many is a prediction. A state's shares are as the DFT code divides it among the atoms, and another division would give other shares.", "zero_of_the_shifts": "The blank only adds HfO₂ to HfO₂, which should shift nothing, yet its vacuum step lies 0.26 ± 0.05 V from that of the stack with no layer, for an unknown cause. So the zero of these shifts is unsure by about that much, and those from the blank were mostly more negative than the measured ones. This layer's mean shift is negative from the blank and positive from the stack with no layer, so the calculation doesn't show which way it moves a threshold.", "threshold_shift_of_all_cells_V": {"mean": -0.113, "standard_error": 0.063, "cells": 118, "mean_from_the_stack_with_no_layer": 0.161}, "r2SCAN": {"vacuum_step_hafnia_less_silica_eV": -0.471, "slab_gap_eV": 0.285, "highest_filled_state_shares": {"Si": 0.0, "O": 0.95, "Hf": 0.05, "U": 0.0, "Al": 0.0}, "lowest_empty_state_shares": {"Si": 0.0, "O": 0.1, "Hf": 0.0, "U": 0.9, "Al": 0.0}, "threshold_shift_V": -1.551, "largest_force_left_eV_per_angstrom": 0.094, "dopants": {"Al": {"effective_coordination_number": 3.84, "oxygen_bond_angstrom": 1.764, "share_of_its_oxygens_on_Si": 0.38, "share_of_its_oxygens_on_Hf": 0.62}, "U": {"effective_coordination_number": 4.24, "oxygen_bond_angstrom": 1.986, "share_of_its_oxygens_on_Si": 0.24, "share_of_its_oxygens_on_Hf": 0.56}}, "Si_O_Si_bridges": 42, "oxygens_on_one_Si": 12, "O_O_bonds": 0}, "structure_from_the_learned_potentials": {"cell_angstrom": [10.5, 10.5, 30.0], "elements": "Si O Si O Si O Si Si O O O Si O Si O O O Si O O O O Si O Si O O O O Si O O O O O O Si Si Si Si Si O O O O O Si O O O O O O O O O Si O O O Si Si O O O Si O Si O O Si Si O O Hf Hf O O Hf O Hf O O O O Hf Hf O Hf O Hf O O Hf O O O O O Hf O Hf O O O O Hf O O O O Hf O O Hf O O Hf Hf O O Hf O Hf Hf O Hf O O O Hf O O O Hf O O O O O O Hf Hf O O O O U O O O O O O O Al O O O U O O O O U O O O U U Al O U", "tags": "01010000111111011111110110011001001011101000011110000010000101001101001012122112212112211222111221112121111122121111221112221212122122122212122211111111111111111111111111111", "positions_angstrom": [[3.743, 9.258, 7.217], [4.674, 2.827, 11.152], [0.996, 9.025, 6.376], [3.131, 4.365, 9.828], [5.669, 6.847, 7.383], [3.729, 0.395, 7.431], [1.188, 6.043, 6.056], [9.689, 3.949, 5.825], [8.049, 7.606, 10.792], [9.421, 8.415, 13.065], [9.906, 3.283, 11.466], [8.676, 0.489, 9.019], [2.233, 6.87, 10.044], [1.911, 5.332, 10.333], [6.398, 7.084, 8.808], [4.97, 7.067, 13.499], [2.566, 1.749, 9.973], [0.037, 4.514, 12.348], [0.499, 4.739, 9.771], [10.271, 4.115, 13.873], [7.109, 5.303, 17.407], [5.192, 10.002, 14.921], [3.985, 4.706, 6.178], [8.94, 1.631, 13.178], [2.103, 0.57, 11.046], [5.349, 4.508, 5.252], [6.988, 3.467, 7.086], [8.919, 0.906, 10.567], [0.118, 9.867, 14.955], [10.188, 5.199, 8.491], [9.614, 4.097, 7.452], [0.143, 1.929, 15.529], [8.946, 6.193, 8.775], [3.477, 3.138, 6.416], [1.651, 4.819, 11.916], [4.702, 2.614, 8.498], [6.066, 6.09, 12.844], [6.291, 7.392, 10.375], [3.748, 2.851, 9.794], [4.295, 1.884, 7.113], [9.744, 1.689, 11.742], [2.595, 9.152, 6.068], [4.532, 5.652, 7.428], [8.241, 4.316, 5.12], [0.747, 9.041, 7.986], [9.038, 7.717, 15.61], [9.34, 8.942, 14.625], [8.575, 9.3, 8.877], [9.769, 5.922, 12.0], [8.18, 1.117, 6.081], [0.695, 7.567, 5.709], [9.844, 1.242, 8.091], [0.072, 10.287, 5.888], [0.232, 5.026, 5.239], [0.072, 7.901, 10.004], [2.716, 5.594, 5.653], [6.854, 4.629, 5.934], [5.634, 1.477, 6.301], [7.288, 1.22, 8.492], [5.854, 4.543, 13.201], [9.772, 1.103, 6.439], [0.77, 0.512, 15.922], [5.046, 8.304, 6.881], [3.22, 8.6, 8.61], [5.966, 6.053, 11.204], [9.121, 7.805, 9.402], [6.85, 6.189, 6.444], [1.669, 8.396, 9.352], [0.929, 5.877, 7.667], [10.278, 2.436, 5.641], [8.795, 7.134, 12.324], [7.044, 1.832, 6.996], [6.724, 8.477, 17.247], [3.037, 3.032, 22.868], [5.236, 9.739, 17.16], [1.788, 6.524, 24.454], [5.891, 4.778, 24.878], [6.198, 10.394, 12.629], [3.301, 10.196, 20.525], [0.642, 4.774, 24.88], [1.789, 3.026, 24.454], [4.394, 1.225, 21.232], [8.286, 3.025, 22.868], [3.885, 8.318, 21.117], [1.772, 7.005, 19.323], [9.7, 8.274, 23.35], [7.038, 3.026, 24.454], [6.89, 1.793, 20.732], [8.576, 3.021, 20.596], [0.644, 8.274, 24.874], [4.451, 8.278, 23.35], [5.565, 10.028, 23.064], [1.809, 1.107, 20.752], [3.572, 4.266, 17.982], [4.501, 4.867, 21.295], [0.643, 1.276, 24.877], [8.285, 6.529, 22.867], [0.548, 0.131, 17.521], [6.989, 4.363, 20.689], [2.942, 2.55, 15.568], [3.084, 4.78, 24.826], [3.191, 6.405, 20.718], [0.314, 6.522, 23.064], [8.732, 10.437, 19.228], [9.968, 7.929, 21.126], [7.794, 6.936, 19.413], [8.184, 7.218, 17.354], [9.63, 4.623, 21.274], [0.316, 3.026, 23.064], [3.035, 10.025, 22.866], [1.499, 8.126, 16.257], [9.701, 4.774, 23.351], [9.582, 1.384, 21.302], [4.232, 7.985, 16.227], [1.543, 3.136, 20.88], [2.522, 2.542, 13.486], [8.335, 1.28, 24.826], [1.787, 10.024, 24.451], [6.742, 3.138, 17.068], [6.3, 1.076, 16.57], [2.959, 8.656, 13.485], [9.701, 1.277, 23.35], [5.893, 1.276, 24.879], [7.037, 6.527, 24.453], [5.224, 3.007, 20.7], [3.085, 8.276, 24.824], [6.329, 5.608, 19.319], [3.085, 1.278, 24.819], [2.396, 0.638, 15.758], [8.332, 4.777, 24.822], [4.451, 4.778, 23.351], [1.717, 6.325, 14.162], [8.336, 8.277, 24.826], [8.285, 10.028, 22.869], [10.491, 0.675, 19.603], [5.564, 3.027, 23.066], [3.036, 6.527, 22.867], [5.894, 8.279, 24.877], [5.171, 2.092, 14.118], [0.312, 10.025, 23.064], [7.857, 2.409, 18.521], [4.453, 1.276, 23.348], [7.039, 10.027, 24.455], [5.564, 6.528, 23.063], [8.056, 9.989, 14.78], [1.82, 9.643, 10.41], [4.636, 3.186, 16.564], [3.074, 6.922, 15.161], [4.39, 6.084, 19.059], [7.872, 2.835, 15.361], [0.738, 1.053, 11.8], [2.93, 5.79, 16.831], [5.71, 0.055, 18.913], [3.388, 0.408, 12.038], [9.796, 5.228, 18.717], [7.233, 0.771, 19.312], [3.601, 4.501, 14.554], [0.09, 2.73, 19.534], [1.622, 5.145, 20.922], [3.99, 3.649, 12.878], [7.54, 6.646, 13.205], [5.508, 3.683, 18.772], [5.403, 8.574, 10.915], [2.088, 3.283, 17.091], [4.552, 9.344, 12.841], [3.198, 3.235, 19.735], [9.971, 7.836, 18.212], [1.264, 9.475, 19.835], [6.71, 0.927, 14.478], [1.487, 8.62, 18.06], [9.472, 2.725, 14.536], [3.43, 9.621, 18.429], [10.003, 6.427, 20.058]]}, "structure_after_r2SCAN": {"cell_angstrom": [10.5, 10.5, 30.0], "elements": "Si O Si O Si O Si Si O O O Si O Si O O O Si O O O O Si O Si O O O O Si O O O O O O Si Si Si Si Si O O O O O Si O O O O O O O O O Si O O O Si Si O O O Si O Si O O Si Si O O Hf Hf O O Hf O Hf O O O O Hf Hf O Hf O Hf O O Hf O O O O O Hf O Hf O O O O Hf O O O O Hf O O Hf O O Hf Hf O O Hf O Hf Hf O Hf O O O Hf O O O Hf O O O O O O Hf Hf O O O O U O O O O O O O Al O O O U O O O O U O O O U U Al O U", "tags": "01010000111111011111110110011001001011101000011110000010000101001101001012122112212112211222111221112121111122121111221112221212122122122212122211111111111111111111111111111", "positions_angstrom": [[3.743, 9.258, 7.217], [4.697, 2.772, 11.164], [0.996, 9.025, 6.376], [3.14, 4.325, 9.842], [5.669, 6.847, 7.383], [3.729, 0.395, 7.431], [1.188, 6.043, 6.056], [9.689, 3.949, 5.825], [8.093, 7.565, 10.806], [9.494, 8.329, 13.103], [9.931, 3.228, 11.477], [8.68, 0.48, 9.018], [2.241, 6.831, 10.042], [1.915, 5.292, 10.339], [6.398, 7.084, 8.808], [4.991, 6.964, 13.464], [2.61, 1.698, 9.995], [0.078, 4.437, 12.375], [0.502, 4.714, 9.762], [10.355, 4.0, 13.896], [7.288, 5.12, 17.482], [5.346, 9.815, 14.915], [3.985, 4.706, 6.178], [9.035, 1.528, 13.2], [2.134, 0.514, 11.048], [5.349, 4.508, 5.252], [6.988, 3.467, 7.086], [8.954, 0.873, 10.566], [0.23, 9.722, 15.002], [10.188, 5.199, 8.491], [9.614, 4.097, 7.452], [0.284, 1.77, 15.562], [8.946, 6.193, 8.775], [3.477, 3.138, 6.416], [1.675, 4.757, 11.918], [4.702, 2.614, 8.498], [6.12, 6.024, 12.81], [6.352, 7.34, 10.383], [3.764, 2.821, 9.806], [4.295, 1.884, 7.113], [9.792, 1.629, 11.747], [2.595, 9.152, 6.068], [4.532, 5.652, 7.428], [8.241, 4.316, 5.12], [0.747, 9.041, 7.986], [9.145, 7.584, 15.65], [9.436, 8.822, 14.68], [8.575, 9.285, 8.887], [9.794, 5.84, 12.031], [8.18, 1.117, 6.081], [0.695, 7.567, 5.709], [9.844, 1.242, 8.091], [0.072, 10.287, 5.888], [0.232, 5.026, 5.239], [0.088, 7.867, 9.993], [2.716, 5.594, 5.653], [6.854, 4.629, 5.934], [5.634, 1.477, 6.301], [7.288, 1.22, 8.492], [5.925, 4.469, 13.173], [9.772, 1.103, 6.439], [0.92, 0.351, 15.961], [5.046, 8.304, 6.881], [3.22, 8.6, 8.61], [6.026, 5.98, 11.176], [9.135, 7.794, 9.401], [6.85, 6.189, 6.444], [1.67, 8.366, 9.344], [0.929, 5.877, 7.667], [10.278, 2.436, 5.641], [8.849, 7.076, 12.339], [7.044, 1.832, 6.996], [6.869, 8.258, 17.295], [3.188, 2.817, 22.941], [5.39, 9.527, 17.221], [1.94, 6.309, 24.527], [6.043, 4.564, 24.951], [6.243, 10.393, 12.66], [3.385, 9.986, 20.711], [0.793, 4.56, 24.953], [1.94, 2.812, 24.527], [4.546, 0.997, 21.282], [8.438, 2.811, 22.941], [4.032, 8.1, 21.201], [1.926, 6.83, 19.403], [9.852, 8.059, 23.423], [7.19, 2.812, 24.528], [7.048, 1.603, 20.753], [8.751, 2.829, 20.682], [0.795, 8.06, 24.947], [4.602, 8.063, 23.423], [5.717, 9.813, 23.137], [1.924, 0.918, 20.902], [3.726, 4.069, 18.077], [4.692, 4.673, 21.348], [0.795, 1.062, 24.95], [8.437, 6.315, 22.94], [0.761, -0.051, 17.561], [7.169, 4.166, 20.75], [3.141, 2.366, 15.631], [3.236, 4.565, 24.899], [3.362, 6.2, 20.802], [0.466, 6.308, 23.137], [8.925, 10.255, 19.22], [10.133, 7.754, 21.198], [7.962, 6.752, 19.475], [8.359, 7.033, 17.43], [9.812, 4.422, 21.344], [0.468, 2.812, 23.137], [3.186, 9.811, 22.939], [1.635, 7.974, 16.291], [9.852, 4.56, 23.424], [9.707, 1.162, 21.361], [4.344, 7.823, 16.318], [1.702, 2.951, 21.003], [2.648, 2.438, 13.5], [8.487, 1.065, 24.899], [1.939, 9.81, 24.524], [6.912, 3.029, 17.158], [6.413, 0.938, 16.519], [3.045, 8.618, 13.577], [9.853, 1.062, 23.423], [6.044, 1.062, 24.952], [7.188, 6.313, 24.526], [5.382, 2.788, 20.777], [3.237, 8.062, 24.898], [6.48, 5.423, 19.434], [3.236, 1.064, 24.892], [2.547, 0.468, 15.745], [8.484, 4.563, 24.896], [4.602, 4.563, 23.424], [1.857, 6.198, 14.199], [8.488, 8.062, 24.899], [8.436, 9.813, 22.942], [10.657, 0.495, 19.693], [5.716, 2.812, 23.138], [3.187, 6.312, 22.94], [6.045, 8.065, 24.95], [5.206, 1.996, 14.144], [0.464, 9.811, 23.137], [8.018, 2.227, 18.542], [4.604, 1.062, 23.421], [7.19, 9.812, 24.528], [5.716, 6.314, 23.136], [8.162, 9.883, 14.822], [1.806, 9.607, 10.404], [4.8, 3.032, 16.642], [3.187, 6.767, 15.241], [4.532, 5.884, 19.113], [7.997, 2.672, 15.384], [0.794, 1.02, 11.815], [3.066, 5.598, 16.885], [5.947, -0.093, 18.859], [3.42, 0.268, 12.028], [9.952, 5.068, 18.786], [7.439, 0.596, 19.345], [3.742, 4.344, 14.628], [0.253, 2.536, 19.626], [1.785, 4.957, 20.984], [4.072, 3.568, 12.917], [7.568, 6.611, 13.195], [5.671, 3.514, 18.844], [5.493, 8.513, 11.0], [2.268, 3.067, 17.144], [4.616, 9.284, 12.888], [3.354, 3.029, 19.814], [10.171, 7.661, 18.268], [1.426, 9.291, 19.912], [6.818, 0.839, 14.51], [1.676, 8.433, 18.129], [9.612, 2.578, 14.573], [3.607, 9.419, 18.526], [10.168, 6.242, 20.151]]}, "run_times": ["melt and quench of 2 cells with the learned potential PET-MAD, 64 runs (173 atoms): 2,999 to 6,741 s each on 4 vCPUs (AMD EPYC, Intel Xeon).", "r²SCAN relaxation, 126 runs (173 atoms): 633 to 6,068 s each on 16 vCPUs (AMD EPYC, Intel Xeon).", "HSE06 single point, 4 runs (173 atoms): 687 to 966 s each on 16 vCPUs (AMD EPYC, Intel Xeon)."]}